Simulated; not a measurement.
{"formula": "CdIn2GeN4", "space_group": "I-42m", "property": "second-order optical susceptibility", "method": {"name": "r²SCAN perturbation theory to third order, for the electrons at low frequency with the ions held", "program": "The DFT code, with our own scripts for the figures over directions", "known_error": "The error of these figures isn't known, since our tests against measurement counted no such run."}, "notes": ["The response has local fields but no excitons, and keeps r²SCAN's own gap, which is about 0.4 eV on its k-mesh, though a mesh can miss the band edges."], "caution": "Some of these results are doubtful; see the notes after them.", "values": {"powder_d_pm_per_V": null, "largest_d_with_pump_and_harmonic_polarised_alike_pm_per_V": null}, "structure": {"cell": {"a": 4.97, "c": 9.271}, "sites": [["Cd", "2a", 0, 0, 0], ["In", "4d", 0, 0.5, 0.25], ["Ge", "2b", 0, 0, 0.5], ["N", "8i", 0.2158, 0.2158, 0.3821]], "relaxed_in": "r²SCAN", "starting_structure": "a calculated one from the Alexandria database"}, "ground_state": {"method": "r²SCAN", "program": "dft", "energy_above_hull_meV_per_atom": 13, "magnetic_order": "none"}, "notes_on_the_results": {"notes": ["This run failed a check, so its figures are only in these notes, as calculated, and aren't given as values. In r²SCAN the least direct gap is only 0.45 eV, under our limit of 0.7 eV, below which a response of third order depends strongly on the gap, and may not be converged.", "d = χ⁽²⁾/2 in pm/V, with x, y and z along a, b and c: d₁₄ = +32.1, and symmetry gives the rest.", "Kurtz and Perry's root mean square over orientations, as for a powder, is 27.1 pm/V. With the pump and its harmonic polarised alike, d reaches 37.1 pm/V, at θ = 55° from z and φ = 45° from x.", "The electrons' refractive index at low frequency is 2.760 for light polarised across c and 2.819 along it. Miller's ratio, the powder's d over the cube of the mean susceptibility of 6.73, is 0.089 pm/V. The run bounds its own numerical error at 0.15 pm/V in an entry of d.", "The remaining notes are on the crystal's structure and ground state.", "In r²SCAN, a gap as narrow as this crystal's is often half the real one, or less."]}, "run_times": {"this_property": ["r²SCAN DFPT Raman tensors and χ⁽²⁾ with their ground state (8 atoms, 5×5×5 k-mesh, 9×9×9 k-mesh for the density and further k-points of its own for the field's response): 2.6 min on 16 vCPUs (AMD EPYC)."]}}